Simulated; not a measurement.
{"formula": "CsYSe2", "space_group": "P6_3/mmc", "property": "refractive index and optical absorption", "method": {"name": "r²SCAN+rVV10 by independent particles, moved to HSE06's gap, without excitons, local fields, phonons or spin–orbit coupling", "program": "dft", "known_error": "In our tests on 54 crystals with direct gaps over 1.2 eV, it missed the refractive index measured below the gap by 3% on average, while Abbe numbers were about a quarter too high, and absorption near the edge was often only half the measured."}, "notes": ["The onsets share the error of HSE06's gap. In our tests on 150 semiconductors to which it gave 1 to 4 eV, HSE06 missed the measured gap by 0.3 eV on average, and was up to about 1 eV too narrow in ionic ones.", "The remaining notes are on the crystal's structure and ground state.", "The gap in r²SCAN+rVV10 is typically 20 to 30% too narrow, by our tests."], "caution": "Some of these results are doubtful; see the notes after them.", "values": {"refractive_index_at_long_wavelengths": 2.26, "electronic_permittivity": 5.12, "refractive_index_at_589_nm": 2.4, "refractive_index_at_589_nm_by_polarisation": {"across c": 2.42, "along c": 2.34}, "birefringence_at_long_wavelengths": 0.055, "birefringence_at_589_nm": 0.076, "abbe_number": 12, "onset_of_direct_absorption_at_1_per_μm_eV": 3.48, "onset_above_band_gap_eV": 0.79, "onset_of_direct_absorption_at_10_per_μm_eV": 3.6, "direct_absorption_at_589_nm_per_μm": 0, "efficiency_of_an_ideal_solar_cell_0.5_μm_thick_by_direct_absorption_percent": 1.0}, "structure": {"cell": {"a": 4.212, "c": 16.603}, "sites": [["Cs", "2c", "1/3", "2/3", 0.25], ["Y", "2a", 0, 0, 0], ["Se", "4f", "1/3", "2/3", 0.5937]], "relaxed_in": "r²SCAN+rVV10", "starting_structure": "a calculated one from the Alexandria database"}, "ground_state": {"method": "r²SCAN+rVV10", "program": "dft", "energy_above_hull_meV_per_atom": 0, "magnetic_order": "none"}, "notes_on_the_results": {"notes": ["Every transition is moved up by 0.56 eV, which makes the least direct gap 3.48 eV, as in HSE06. The band gap in HSE06 is 2.70 eV, and without phonons nothing is absorbed between the two.", "The transition across r²SCAN+rVV10's least direct gap, at M, is allowed: its Kane energy 2|p|²/m is 1.64 eV, as a mean over polarisations (2.5 across c and 0.00 along c). Another strong transition lies only 0.05 eV higher, and isn't counted.", "The polarisations' onsets lie close together: their spread, from where one reaches 1 per μm to where all do, is 0.03 eV.", "Up to 10 eV, the mean ε₂, smoothed by 0.1 eV, has peaks of 7.3 at 4.1 eV, 9.2 at 6.3 eV and 8.4 at 7.2 eV.", "Sunlight (AM1.5G) offers 4.0 mA/cm² above the band gap of 2.70 eV, of which a film 500 nm thick on a mirror, with no reflection at its front, absorbs 0.5 by direct transitions. With only the radiative loss of a perfect absorber with that gap, a film's efficiency would be 1.0%. With so indirect a gap a real film also absorbs with a phonon's help, as silicon does, and could be far more efficient.", "Spin–orbit coupling, which is left out, narrows the least direct gap by 0.11 eV, and may move the onsets by as much."]}, "run_times": {"this_property": ["HSE06 single point (8 atoms, 72 k-points): 23 s on 16 vCPUs (Intel Xeon).", "r²SCAN+rVV10 single point with independent-particle optics (8 atoms, 98 k-points, 107 bands, k·p interpolation between the k-points): 61 s on 4 vCPUs (Intel Xeon).", "r²SCAN+rVV10 single point with independent-particle optics (8 atoms, 98 k-points, 1 k-point for the optics, 29 empty bands): 27 s on 4 vCPUs (Intel Xeon).", "Together these used 12 vCPU-minutes."]}}